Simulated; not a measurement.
{"formula": "Na4FeO3", "space_group": "Cc", "property": "Bader charges", "method": {"name": "r²SCAN+U (U = 2.5 eV on Fe), with Bader's analysis of the density", "program": "our DFT code", "known_error": "In our tests on over 100 crystals, our DFT code's and VASP's mean charges of an element differed by 0.01 e in the median, and by about 0.3 e at most, in perchlorates, where our DFT code's match a calculation with all the electrons."}, "notes": ["A Bader charge is not an oxidation state: in a salt it's usually smaller, and in an alloy it also counts how the atoms share the space.", "Our own script averages the atoms' charges, and gives any maximum of the density on a bond between two like atoms of a non-metal or metalloid to those atoms.", "The remaining notes are on the crystal's structure and ground state.", "In our tests on oxides, the gap in r²SCAN with a U missed measured ones by 0.5 eV on average, and was about as often too wide as too narrow.", "r²SCAN+U can choose the wrong magnetic order, or give one to a crystal that really has none."], "caution": "The crystal's structure or ground state is in some doubt; see the notes after the results.", "structure": {"cell": {"a": 10.924, "b": 5.774, "c": 8.154, "beta": 113.62}, "sites": [["Na", "4a", 0, 0.1558, 0], ["Na", "4a", 0.0754, 0.2884, 0.6844], ["Na", "4a", 0.174, 0.1604, 0.4002], ["Na", "4a", 0.2698, 0.3377, 0.086], ["Fe", "4a", 0.4032, 0.148, 0.7851], ["O", "4a", 0.0673, 0.4989, 0.9254], ["O", "4a", 0.2331, 0.0105, 0.6881], ["O", "4a", 0.4468, 0.4499, 0.7367]], "relaxed_in": "r²SCAN+U (U = 2.5 eV on Fe)", "starting_structure": "a calculated one from the Materials Project"}, "values": {"mean_charges_e": {"Na": 0.84, "Fe": 1.09, "O": -1.48}, "mean_basin_volumes_Å3": {"Na": 9.4, "Fe": 18.5, "O": 20.6}}, "ground_state": {"method": "r²SCAN+U", "program": "our DFT code", "energy_above_hull_meV_per_atom": 0, "magnetic_order": "antiferromagnetic"}, "notes_on_the_results": {"notes": ["The remaining notes are on the crystal's structure and ground state.", "The lowest calculated mixture of competing phases rests on the fitted energy of Fe, with which that metal's compounds are usually off by 0.1 eV for each of its atoms, and seldom by over 0.3. Alloys and other metal-rich compounds of Fe are left out in r²SCAN+U, and one of them might lower the mixture."]}, "run_times": {"this_property": ["Our DFT code, r²SCAN+U single point with Bader charges (32 atoms, 120 k-points, spin-polarised): 4.3 min on 16 vCPUs (Intel Xeon)."]}}